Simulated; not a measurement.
{"formula": "LaSbSe", "space_group": "P4/nmm", "property": "phonon-limited electrical resistivity", "method": {"name": "An attempt at harmonic phonons and their coupling to the electrons by linear response in PBEsol, with spin–orbit coupling", "program": "dft", "known_error": "In our tests on 16 heavy metals it gave 0.6 to 1.3 times the measured resistivities, and typically 0.85 times."}, "notes": ["It's in PBEsol since we don't run r²SCAN's linear response with spin–orbit coupling."], "caution": "Some of these results are doubtful; see the notes after them.", "structure": {"origin_choice": 2, "cell": {"a": 4.251, "c": 9.255}, "sites": [["La", "2c", 0.25, 0.25, 0.2973], ["Sb", "2a", 0.75, 0.25, 0], ["Se", "2c", 0.25, 0.25, 0.6293]], "relaxed_in": "r²SCAN+rVV10", "starting_structure": "a guess, made by putting other elements into another crystal's structure, and relaxing or resizing it with learned potentials"}, "values": {"resistivity_300K_microohm_cm": null}, "ground_state": {"method": "r²SCAN+rVV10", "program": "dft", "energy_above_hull_meV_per_atom": 0, "magnetic_order": "none"}, "notes_on_the_results": {"notes": ["No value is given. On its mesh of k-points, and without spin–orbit coupling, PBEsol gives it a gap of about 0.2 eV, so the linear response wasn't started. The crystal may be a semiconductor, or a semimetal whose small pockets that mesh misses.", "The run wasn't on the structure given, but on the one to which it relaxes again in PBEsol without dispersion forces or spin–orbit coupling."]}, "run_times": {"this_property": ["PBEsol single point, 2 runs (6 atoms): 5 s (256 k-points) and 6 s (64 k-points) on 4 vCPUs (Intel Xeon).", "PBEsol relaxation, 2 runs (6 atoms): 9 s (100 k-points, 5 steps) and 11 s (256 k-points, 4 steps) on 4 vCPUs (Intel Xeon).", "Together these used 2.1 vCPU-minutes."]}}